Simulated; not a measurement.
{"formula": "Tl2HgZrCl6", "space_group": "R3", "property": "spin–orbit splittings at the band edges", "method": {"name": "r²SCAN with spin–orbit coupling", "program": "dft", "known_error": "In our tests on 11 semiconductors with no atom heavier than tellurium, r²SCAN's split-off energies were typically 5% under the measured ones (in Carrier and Wei, arXiv:cond-mat/0403409), while its gaps are usually too narrow, and its spin splittings have had only one test against measurement (Sakano et al., arXiv:1205.3005)."}, "notes": ["The bands, and so the gap, were made self-consistent with spin–orbit coupling, with no atom moved.", "Coordinates of k are in the reciprocal axes of the conventional cell.", "The remaining notes are on the crystal's structure and ground state.", "The gap of a halide in r²SCAN+rVV10 is typically 25 to 35% too narrow, by our tests."], "caution": "The crystal's structure or ground state is in some doubt; see the notes after the results.", "values": {"r²SCAN_gap_without_the_coupling_eV": 3.25, "r²SCAN_gap_with_the_coupling_eV": 3.18, "valence_top_at": "near k = (0, 0, 0.62)", "conduction_bottom_at": "near k = (0, 0.04, 1.33)", "valence_spin_splitting_meV": 11, "conduction_spin_splitting_meV": 22, "conduction_spin_splitting_coefficient_α_eV_Å": 0.19}, "structure": {"cell": {"a": 7.071, "c": 22.915}, "sites": [["Tl", "3a", 0, 0, 0], ["Tl", "3a", 0, 0, 0.4566], ["Hg", "3a", 0, 0, 0.1506], ["Zr", "3a", 0, 0, 0.6269], ["Cl", "9b", 0.1086, 0.7855, 0.564], ["Cl", "9b", 0.1218, 0.3433, 0.356]], "relaxed_in": "r²SCAN+rVV10", "starting_structure": "a calculated one from the Alexandria database"}, "ground_state": {"method": "r²SCAN+rVV10", "program": "dft", "energy_above_hull_meV_per_atom": 101, "magnetic_order": "none"}, "notes_on_the_results": {"notes": ["Without the coupling, the conduction edge at Γ has three levels within 100 meV. With it, the second pair of levels there lies 110 meV higher than the first, and the third 129 meV higher. The closest fit to one threefold level has a split-off energy of 59 meV. That doesn't count as a value, since the fit misses one of the levels by 7.8 meV.", "Without the coupling, the valence edge isn't a threefold level that lies clear of the other bands, so it gets no split-off energy.", "Spins at the valence edge: the band's two branches lie 11 meV apart. The edge lies 0.171 Å⁻¹ from Γ, where time reversal makes them meet, and 52 meV higher than the band there. That is more than the splitting, so the edge has been moved by something else, and no linear coefficient describes it. Close to Γ the band's branches part by 2αk, with α of 0.06 eV Å along [0 0 1] and under 0.05 across it, which doesn't count as the edge's.", "Spins at the conduction edge: the band's two branches lie 22 meV apart. The edge lies 0.063 Å⁻¹ from the zone-boundary point k = (0, 0, 1.5), where time reversal makes them meet, and 6.7 meV lower than the band there. Near that point they part by 2αk, with a linear coefficient α of 0.19 eV Å in every direction. The spins mix Rashba's pattern with a radial one. Their component along any one axis makes up at most 34% of their squared length, with each direction of k weighted by its splitting squared. Rashba's pattern makes up 52% of the spins' squared length, with the same weights.", "The remaining notes are on the crystal's structure and ground state.", "The crystal's relaxation moved far from the starting structure."]}, "run_times": {"this_property": ["r²SCAN single point, 2 runs (10 atoms): 15 s (32 k-points) and 29 s (128 k-points) on 4 vCPUs (Intel Xeon).", "r²SCAN single point with band energies, 2 runs (10 atoms, 32 k-points): 21 s (bands at 51 k-points) and 22 s (bands at 11 k-points) on 4 vCPUs.", "r²SCAN+SOC single point with band energies (10 atoms, 32 k-points, with a search for the band edges over many further k-points): 40 s on 16 vCPUs (Intel Xeon).", "Together these used 16 vCPU-minutes."]}}